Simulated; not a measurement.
{"material": "amorphous SiO₂/largely crystalline HfO₂ with an oxide layer of 50% Ga and 50% In, at 10.9×10¹⁴ cations/cm²", "family": "thinner and thicker dipole layers between amorphous silica and largely crystalline hafnia", "design": {"dopant": "In", "codopant": "Ga", "share": 50, "cations": 12}, "added_cations_1e14_per_cm2": {"Ga": 5.44, "In": 5.44}, "method": "Learned potentials made this structure. NEP89 quenched the two films, and PET-MAD relaxed them, and then, with every mass set to 25 u, melted the middle of the stack at 5000 K, held it at 3200 K for 4.5 ps, cooled it to 1400 K in 9 ps and then to 100 K, and relaxed it. r²SCAN at 500 eV (PAW, Γ point, dipole correction) then relaxed it for up to 12 steps, towards 0.12 eV/Å. Atoms tagged 0 stayed where the potentials put them, and those tagged 2 moved as one body. The undoped stacks' and crystalline oxides' values were calculated beforehand in the DFT code, with the same PAW files. A threshold shift is the vacuum step of a blank, which is the same stack with a layer of HfO₂, less this stack's. The blank's layer has as many cations as this one. What HSE06 adds to the blank is taken from a blank with eight. No cell was tested for whether bonds still join the silica to the hafnia.", "check_against_measurements": "At this dose the method failed its check. With La, Al and Y, mean shifts from the blank were 0.37 V off, where predicting no shift gives 0.29, though the three came out in the measured order. From the stack with no layer, which wasn't the check's zero, they were 0.20 V off. The measured values were interpolated or scaled from other doses, and the other elements and quantities are unchecked at this one. No measured shift was compared for Ga. No measured shift was compared for In.", "limits": "There is no silicon channel, gate metal or fixed charge, and the layer was put at the interface by hand. The potentials have no explicit long-range electrostatics. PET-MAD's energies favour large dipoles more than r²SCAN's do, so it probably exaggerates differences between layers. The slab's free faces can set its gap. The melt's height is fixed by an assumed volume for each oxide, which the added thickness mostly repeats.", "note": "This is one small glass. Its step scatters from glass to glass by 0.6 to 1.2 V, depending on the layer, so only the mean of many is a prediction. A state's shares are as the DFT code divides it among the atoms, and another division would give other shares.", "zero_of_the_shifts": "The blank only adds HfO₂ to HfO₂, which should shift nothing, yet its vacuum step lies 0.41 ± 0.05 V from that of the stack with no layer, for an unknown cause. So the zero of these shifts is unsure by about that much, and those from the blank were mostly more negative than the measured ones. This layer's mean shift is negative from the blank and positive from the stack with no layer, so the calculation doesn't show which way it moves a threshold.", "threshold_shift_of_all_cells_V": {"mean": -0.045, "standard_error": 0.074, "cells": 126, "mean_from_the_stack_with_no_layer": 0.359}, "r2SCAN": {"vacuum_step_hafnia_less_silica_eV": -1.177, "slab_gap_eV": 2.356, "highest_filled_state_shares": {"O": 0.96, "Si": 0.02, "Hf": 0.0, "In": 0.01, "Ga": 0.01}, "lowest_empty_state_shares": {"O": 0.55, "Si": 0.03, "Hf": 0.02, "In": 0.31, "Ga": 0.09}, "threshold_shift_V": -0.805, "largest_force_left_eV_per_angstrom": 0.178, "dopants": {"Ga": {"effective_coordination_number": 4.26, "oxygen_bond_angstrom": 1.9, "share_of_its_oxygens_on_Si": 0.21, "share_of_its_oxygens_on_Hf": 0.58}, "In": {"effective_coordination_number": 4.62, "oxygen_bond_angstrom": 2.129, "share_of_its_oxygens_on_Si": 0.38, "share_of_its_oxygens_on_Hf": 0.42}}, "Si_O_Si_bridges": 42, "oxygens_on_one_Si": 12, "O_O_bonds": 0}, "structure_from_the_learned_potentials": {"cell_angstrom": [10.5, 10.5, 30.0], "elements": "O O O O Si O Si O O O O O Si O O Si Si Si O Si Si O O O Si O Si O O Si O O O Si O O O O O Si Si O O Si O O O O O Si Si O O O O O O Si Si O Si O O O Si Si O O Si O O Si O O Hf Hf O O O O O O O O O Hf Hf O Hf O Hf Hf Hf Hf O O Hf O Hf O O O O O O O O Hf Hf O Hf Hf Hf O O O Hf O O O O O O Hf O Hf O O O O O O Hf Hf O O O Hf O O O O Hf Hf In In O In Ga In O O O O O O O O Ga In O O In O Ga Ga Ga O O O O O O Ga", "tags": "101100001101111010111001000011101101111100010001011101000000111001010010112112121122211212111222212212111212222211222221211211111212212111122212111111111111111111111111111111", "positions_angstrom": [[1.576, 9.267, 12.852], [8.443, 6.073, 7.958], [2.078, 6.206, 13.281], [1.966, 5.195, 16.861], [9.724, 2.888, 8.44], [2.887, 0.908, 8.144], [4.263, 3.494, 7.112], [10.034, 6.24, 5.948], [0.672, 9.39, 10.271], [3.253, 1.309, 13.175], [4.219, 4.968, 6.445], [2.601, 7.889, 10.601], [3.508, 1.77, 9.392], [8.87, 6.202, 10.595], [4.968, 6.721, 10.683], [7.697, 0.242, 5.969], [2.334, 2.22, 12.216], [8.454, 5.959, 6.325], [0.118, 7.464, 11.86], [3.498, 6.645, 9.988], [1.978, 5.108, 12.106], [3.634, 6.554, 8.307], [2.22, 6.694, 6.142], [7.422, 1.143, 17.364], [1.938, 1.7, 7.058], [7.77, 4.581, 5.735], [6.352, 8.117, 6.229], [4.83, 7.526, 6.085], [7.625, 4.097, 9.872], [5.953, 0.448, 10.821], [9.136, 1.941, 9.62], [3.028, 2.708, 6.356], [8.909, 8.774, 9.072], [8.683, 5.247, 9.337], [8.655, 2.882, 7.252], [0.768, 1.932, 12.458], [0.36, 4.859, 11.854], [7.789, 6.778, 18.222], [4.574, 0.758, 10.055], [9.78, 1.88, 12.979], [7.491, 9.409, 8.612], [9.236, 10.458, 5.526], [0.541, 7.594, 8.043], [6.138, 0.063, 13.972], [6.641, 9.567, 5.497], [3.904, 3.24, 8.704], [10.012, 4.357, 9.074], [6.731, 9.835, 9.967], [6.643, 8.289, 7.812], [9.797, 6.083, 11.905], [8.041, 2.674, 10.575], [2.511, 2.083, 10.62], [7.672, 0.173, 7.604], [4.799, 10.256, 14.958], [0.144, 10.117, 7.811], [0.609, 8.67, 5.642], [5.844, 3.1, 6.941], [0.024, 8.908, 8.891], [0.727, 7.261, 6.443], [7.322, 1.73, 5.417], [1.328, 8.461, 11.437], [2.612, 3.74, 12.686], [2.672, 5.396, 10.654], [1.306, 0.767, 5.886], [0.179, 10.134, 6.18], [5.403, 7.06, 12.258], [0.671, 2.4, 7.858], [8.742, 2.715, 12.045], [3.73, 6.478, 6.709], [7.495, 7.1, 5.683], [6.691, 1.874, 10.748], [7.357, 3.101, 6.324], [2.229, 0.542, 18.521], [2.218, 1.761, 20.714], [7.425, 7.176, 24.155], [6.418, 3.84, 20.396], [5.144, 3.636, 18.641], [8.573, 1.927, 24.582], [6.673, 1.515, 14.442], [8.899, 3.678, 22.77], [1.748, 2.366, 16.327], [10.318, 8.978, 20.962], [3.323, 5.423, 24.58], [0.925, 3.674, 22.577], [0.886, 8.926, 24.535], [3.66, 1.883, 19.237], [0.799, 0.661, 17.02], [8.574, 8.925, 24.583], [4.206, 7.255, 20.292], [6.174, 3.679, 22.57], [3.495, 5.152, 18.057], [8.697, 1.674, 19.032], [1.028, 3.5, 20.424], [7.426, 3.676, 24.156], [3.329, 8.93, 24.579], [6.133, 8.928, 24.524], [4.765, 8.929, 23.049], [10.243, 10.45, 18.71], [10.017, 8.927, 23.06], [3.328, 1.927, 24.579], [7.352, 9.678, 14.627], [3.644, 3.676, 22.762], [4.866, 1.947, 20.888], [4.659, 4.781, 16.311], [0.057, 4.107, 18.731], [3.649, 7.177, 22.77], [4.722, 1.801, 16.728], [4.764, 1.928, 23.049], [7.428, 0.175, 24.156], [0.884, 1.928, 24.537], [10.016, 1.928, 23.062], [2.178, 3.675, 24.16], [1.162, 10.478, 20.342], [10.474, 5.377, 20.895], [8.898, 7.18, 22.764], [6.128, 5.427, 24.527], [2.178, 7.176, 24.16], [6.175, 7.175, 22.568], [0.927, 7.179, 22.576], [7.694, 5.299, 20.73], [3.648, 0.179, 22.763], [4.867, 5.454, 20.889], [7.882, 10.24, 19.684], [2.183, 0.176, 24.161], [10.148, 7.923, 14.728], [6.158, 0.226, 20.516], [8.913, 5.901, 13.288], [3.282, 7.233, 15.466], [9.839, 2.137, 17.191], [0.881, 5.431, 24.528], [1.84, 10.22, 15.366], [8.571, 5.429, 24.579], [4.762, 5.426, 23.051], [8.365, 1.268, 15.549], [6.132, 1.929, 24.523], [5.099, 8.954, 20.912], [2.524, 6.267, 19.643], [8.943, 5.393, 19.247], [10.139, 7.218, 18.928], [8.901, 0.176, 22.77], [0.927, 0.176, 22.58], [6.176, 0.176, 22.57], [0.904, 7.29, 20.457], [10.012, 5.43, 23.055], [3.246, 8.909, 14.175], [8.709, 8.734, 18.567], [6.454, 6.772, 15.528], [3.32, 1.467, 15.186], [0.196, 9.655, 14.297], [7.948, 7.746, 14.132], [4.789, 6.854, 18.385], [6.943, 7.519, 12.379], [9.782, 10.321, 15.95], [9.518, 2.622, 14.431], [2.355, 8.769, 20.361], [2.603, 3.632, 19.074], [5.127, 5.736, 13.224], [10.168, 1.973, 20.612], [4.722, 6.104, 14.936], [1.205, 6.389, 15.16], [10.189, 5.029, 15.84], [9.489, 0.34, 13.41], [8.56, 4.483, 14.719], [7.918, 3.648, 18.818], [6.288, 7.282, 17.297], [5.813, 3.378, 16.836], [5.811, 0.185, 17.176], [4.475, 8.259, 12.778], [7.326, 1.984, 20.536], [7.415, 3.432, 15.995], [6.678, 9.062, 17.421], [5.019, 0.354, 18.852], [5.872, 0.028, 12.382], [0.586, 3.797, 16.929]]}, "structure_after_r2SCAN": {"cell_angstrom": [10.5, 10.5, 30.0], "elements": "O O O O Si O Si O O O O O Si O O Si Si Si O Si Si O O O Si O Si O O Si O O O Si O O O O O Si Si O O Si O O O O O Si Si O O O O O O Si Si O Si O O O Si Si O O Si O O Si O O Hf Hf O O O O O O O O O Hf Hf O Hf O Hf Hf Hf Hf O O Hf O Hf O O O O O O O O Hf Hf O Hf Hf Hf O O O Hf O O O O O O Hf O Hf O O O O O O Hf Hf O O O Hf O O O O Hf Hf In In O In Ga In O O O O O O O O Ga In O O In O Ga Ga Ga O O O O O O Ga", "tags": "101100001101111010111001000011101101111100010001011101000000111001010010112112121122211212111222212212111212222211222221211211111212212111122212111111111111111111111111111111", "positions_angstrom": [[1.716, 9.518, 12.706], [8.443, 6.073, 7.958], [2.467, 6.14, 13.427], [2.072, 5.678, 16.573], [9.724, 2.888, 8.44], [2.887, 0.908, 8.144], [4.263, 3.494, 7.112], [10.034, 6.24, 5.948], [0.681, 9.447, 10.238], [3.316, 1.295, 13.09], [4.219, 4.968, 6.445], [2.766, 8.088, 10.503], [3.543, 1.77, 9.344], [9.189, 6.311, 10.499], [5.107, 7.003, 10.514], [7.697, 0.242, 5.969], [2.429, 2.255, 12.118], [8.454, 5.959, 6.325], [0.489, 7.484, 11.866], [3.607, 6.786, 9.948], [2.236, 5.168, 12.179], [3.634, 6.554, 8.307], [2.22, 6.694, 6.142], [7.49, 1.594, 17.074], [1.938, 1.7, 7.058], [7.77, 4.581, 5.735], [6.352, 8.117, 6.229], [4.83, 7.526, 6.085], [7.629, 4.259, 9.912], [6.004, 0.542, 10.782], [9.076, 1.991, 9.616], [3.028, 2.708, 6.356], [8.909, 8.774, 9.074], [8.749, 5.318, 9.338], [8.655, 2.882, 7.252], [0.86, 2.128, 12.359], [0.601, 4.949, 11.962], [8.058, 7.204, 17.586], [4.641, 0.8, 9.984], [9.896, 2.246, 12.916], [7.491, 9.409, 8.612], [9.236, 10.458, 5.526], [0.541, 7.594, 8.043], [6.331, 0.391, 13.848], [6.641, 9.567, 5.497], [3.904, 3.24, 8.704], [10.012, 4.357, 9.074], [6.786, 9.914, 9.968], [6.643, 8.289, 7.812], [10.057, 6.191, 11.841], [8.034, 2.812, 10.561], [2.534, 2.067, 10.548], [7.672, 0.173, 7.604], [5.036, 10.715, 14.941], [0.144, 10.117, 7.811], [0.609, 8.67, 5.642], [5.844, 3.1, 6.941], [0.024, 8.908, 8.891], [0.727, 7.261, 6.443], [7.322, 1.73, 5.417], [1.502, 8.625, 11.361], [2.873, 3.728, 12.631], [2.873, 5.551, 10.732], [1.306, 0.767, 5.886], [0.179, 10.134, 6.18], [5.616, 7.23, 12.071], [0.671, 2.4, 7.858], [8.828, 2.974, 11.955], [3.73, 6.478, 6.709], [7.495, 7.1, 5.683], [6.708, 1.985, 10.79], [7.357, 3.101, 6.324], [2.5, 1.078, 18.101], [2.431, 2.331, 20.297], [7.668, 7.759, 23.735], [6.646, 4.418, 19.991], [5.336, 4.245, 18.283], [8.816, 2.51, 24.162], [6.904, 1.86, 14.13], [9.142, 4.261, 22.35], [1.815, 2.861, 15.935], [10.589, 9.554, 20.583], [3.566, 6.006, 24.16], [1.169, 4.257, 22.157], [1.13, 9.509, 24.115], [3.9, 2.452, 18.837], [0.981, 1.143, 16.781], [8.818, 9.508, 24.163], [4.394, 7.832, 19.908], [6.417, 4.262, 22.15], [3.657, 5.719, 17.7], [8.934, 2.194, 18.763], [1.246, 4.07, 20.041], [7.669, 4.259, 23.736], [3.572, 9.513, 24.159], [6.376, 9.511, 24.104], [5.008, 9.512, 22.629], [10.525, 11.15, 18.52], [10.26, 9.51, 22.64], [3.571, 2.51, 24.159], [7.521, 9.969, 14.41], [3.888, 4.259, 22.342], [5.091, 2.497, 20.471], [4.702, 5.308, 15.909], [0.224, 4.563, 18.373], [3.892, 7.76, 22.35], [4.782, 2.415, 16.468], [5.008, 2.511, 22.629], [7.672, 0.758, 23.736], [1.127, 2.511, 24.117], [10.259, 2.51, 22.642], [2.421, 4.258, 23.74], [1.458, 11.012, 20.007], [10.665, 5.976, 20.456], [9.141, 7.763, 22.344], [6.371, 6.01, 24.107], [2.421, 7.759, 23.74], [6.418, 7.758, 22.148], [1.17, 7.762, 22.156], [7.864, 5.944, 20.242], [3.891, 0.762, 22.343], [5.066, 6.015, 20.486], [8.112, 10.737, 19.23], [2.426, 0.759, 23.741], [10.212, 8.282, 14.503], [6.408, 0.748, 20.093], [9.023, 6.2, 13.094], [3.316, 7.822, 15.273], [9.956, 2.59, 16.844], [1.124, 6.014, 24.108], [1.842, 10.621, 15.175], [8.814, 6.012, 24.159], [5.005, 6.009, 22.631], [8.518, 1.687, 15.389], [6.375, 2.512, 24.103], [5.324, 9.514, 20.506], [2.707, 6.83, 19.249], [9.132, 5.956, 18.782], [10.317, 7.864, 18.469], [9.144, 0.759, 22.35], [1.17, 0.758, 22.16], [6.419, 0.759, 22.15], [1.07, 7.857, 20.015], [10.255, 6.013, 22.635], [3.42, 9.519, 13.994], [8.91, 9.355, 17.816], [6.496, 7.184, 15.127], [3.482, 2.16, 14.934], [0.287, 9.985, 14.231], [8.033, 8.054, 13.851], [4.993, 7.376, 18.019], [7.098, 7.846, 12.058], [9.785, 10.554, 16.065], [9.68, 3.092, 14.282], [2.602, 9.302, 19.946], [2.805, 4.176, 18.678], [5.424, 5.857, 12.956], [10.347, 2.611, 20.336], [4.651, 6.634, 14.465], [1.324, 6.902, 15.011], [10.251, 5.546, 15.649], [9.608, 0.744, 13.491], [8.628, 4.921, 14.593], [8.122, 4.175, 18.46], [6.452, 7.708, 16.882], [5.88, 3.967, 16.483], [5.914, 0.596, 16.813], [4.62, 8.209, 12.962], [7.531, 2.517, 20.179], [7.479, 3.795, 15.716], [6.8, 9.49, 17.08], [5.182, 0.855, 18.474], [5.809, 0.137, 12.338], [0.727, 4.288, 16.594]]}, "run_times": ["melt and quench of 2 cells with the learned potential PET-MAD, 64 runs (174 atoms): 2,272 to 5,808 s each on 4 vCPUs (AMD EPYC, Intel Xeon).", "r²SCAN relaxation, 127 runs (174 atoms): 98 to 1,355 s each on 16 vCPUs (AMD EPYC, Intel Xeon).", "HSE06 single point, 4 runs (174 atoms): 565 to 763 s each on 16 vCPUs (AMD EPYC)."]}